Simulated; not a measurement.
{"formula": "ZnSnVF6", "space_group": "P-31c", "property": "phonon spectrum", "method": {"name": "harmonic phonons by finite displacements in r²SCAN+U", "program": "Our DFT code for the forces and phonopy 4.13 for the interpolation, with our own scripts for the force constants and sums", "known_error": "In our tests of r²SCAN, 11 of 136 crystals with a measured structure had an imaginary mode, and in 7 crystals whose lowest mode was at 20i to 73i cm⁻¹, VASP's lay within 9 cm⁻¹ of it."}, "notes": ["The force constants are from frozen waves at 4 distinct wavevectors, on a superlattice that is at least 10 Å across.", "The LO–TO splitting is from Born charges and ε∞ found by perturbation theory in our DFT code with PBEsol+U, on the crystal as relaxed in PBEsol+U, with a U of 2.4 eV on V, so the longitudinal modes and the highest frequency are less sure than the rest.", "The zone's boundary is listed only where a wave doubles the cell.", "The dispersion's lines are in the reciprocal axes of the conventional cell, and run from Γ up to the wave that doubles the primitive cell. A point with * is interpolated, which is least sure for the lowest branches, and can make a real mode imaginary. At ζ = 0 the longitudinal modes have their shift for that direction.", "A negative frequency is an imaginary one.", "The values leave out spin–orbit coupling.", "The remaining notes are on the crystal's structure and ground state.", "In our tests on five chlorides and bromides, the gap in r²SCAN with a U was up to 1.5 eV too narrow. We have tested no fluoride, whose gap may be several eV too narrow.", "r²SCAN+U can choose the wrong magnetic order, or give one to a crystal that really has none."], "caution": "Some of these results are doubtful; see the notes after them.", "structure": {"cell": {"a": 5.416, "c": 10.153}, "sites": [["Zn", "2c", "1/3", "2/3", 0.25], ["Sn", "2b", 0, 0, 0], ["V", "2d", "2/3", "1/3", 0.25], ["F", "12i", 0.0072, 0.362, 0.1414]], "relaxed_in": "r²SCAN+U (U = 1 eV on V)", "starting_structure": "a calculated one from the Alexandria database"}, "values": {"has_imaginary_modes": true, "most_imaginary_frequency_cm-1": -41, "most_imaginary_at": "M", "highest_frequency_cm-1": 469, "optical_frequencies_at_gamma_cm-1": [67, 77, 77, 78, 78, 86, 95, 95, 103, 111, 111, 131, 131, 132, 134, 142, 149, 169, 169, 183, 183, 184, 184, 198, 202, 217, 217, 232, 232, 252, 252, 296, 296, 296, 323, 323, 327, 327, 338, 347, 347, 373, 376, 376, 393, 394, 394, 397, 419, 430, 468], "frequencies_at_zone_boundary_cm-1": {"M": [-41, 28, 48, 59, 71, 74, 75, 76, 79, 87, 91, 93, 96, 100, 122, 125, 136, 146, 147, 152, 156, 175, 176, 182, 186, 187, 206, 209, 218, 230, 232, 239, 263, 269, 271, 289, 322, 322, 329, 331, 333, 341, 354, 360, 363, 367, 382, 386, 405, 411, 416, 423, 438, 460], "A": [41, 41, 41, 41, 58, 58, 98, 98, 98, 98, 103, 103, 120, 120, 120, 120, 135, 135, 168, 168, 178, 178, 178, 178, 201, 201, 201, 201, 206, 206, 235, 235, 235, 235, 310, 310, 310, 310, 338, 338, 340, 340, 340, 340, 386, 386, 386, 386, 395, 395, 425, 425, 468, 468], "L": [42, 42, 53, 53, 59, 59, 76, 76, 88, 88, 97, 97, 110, 110, 122, 122, 146, 146, 151, 151, 162, 162, 165, 165, 187, 187, 214, 214, 224, 224, 238, 238, 253, 253, 290, 290, 313, 313, 328, 328, 346, 346, 348, 348, 369, 369, 389, 389, 408, 408, 419, 419, 448, 448]}, "dispersion_cm-1": {"(ζ, 0, 0)": {"ζ = 0": [0, 0, 0, 67, 77, 78, 78, 78, 86, 95, 103, 110, 111, 131, 131, 132, 134, 139, 142, 149, 169, 169, 183, 184, 184, 198, 202, 215, 217, 222, 233, 233, 252, 252, 296, 296, 307, 323, 327, 327, 333, 338, 347, 347, 373, 376, 393, 394, 394, 397, 419, 430, 465, 468], "ζ = 1/4*": [6, 42, 53, 66, 72, 75, 78, 83, 86, 91, 100, 104, 111, 113, 119, 122, 132, 132, 148, 152, 170, 175, 180, 183, 190, 195, 202, 204, 220, 227, 230, 242, 243, 244, 289, 296, 314, 318, 324, 327, 338, 342, 349, 351, 371, 379, 386, 388, 399, 405, 426, 434, 444, 463], "ζ = 1/2": [-41, 28, 48, 59, 71, 74, 75, 76, 79, 87, 91, 93, 96, 100, 122, 125, 136, 146, 147, 152, 156, 175, 176, 182, 186, 187, 206, 209, 218, 230, 232, 239, 263, 269, 271, 289, 322, 322, 329, 331, 333, 341, 354, 360, 363, 367, 382, 386, 405, 411, 416, 423, 438, 460]}, "(ζ, ζ, 0)": {"ζ = 0": [0, 0, 0, 67, 77, 78, 78, 78, 86, 95, 103, 110, 111, 131, 131, 132, 134, 139, 142, 149, 169, 169, 183, 184, 184, 198, 202, 215, 217, 222, 233, 233, 252, 252, 296, 296, 307, 323, 327, 327, 333, 338, 347, 347, 373, 376, 393, 394, 394, 397, 419, 430, 465, 468], "ζ = 1/3*": [61, 61, 67, 67, 72, 75, 75, 75, 78, 78, 89, 92, 95, 109, 112, 124, 124, 142, 142, 153, 153, 170, 170, 187, 189, 189, 202, 202, 228, 230, 237, 245, 245, 271, 288, 288, 301, 311, 327, 327, 342, 342, 352, 363, 363, 377, 381, 381, 409, 409, 419, 437, 437, 442], "ζ = 1/2": [-41, 28, 48, 59, 71, 74, 75, 76, 79, 87, 91, 93, 96, 100, 122, 125, 136, 146, 147, 152, 156, 175, 176, 182, 186, 187, 206, 209, 218, 230, 232, 239, 263, 269, 271, 289, 322, 322, 329, 331, 333, 341, 354, 360, 363, 367, 382, 386, 405, 411, 416, 423, 438, 460]}, "(0, 0, ζ)": {"ζ = 0": [0, 0, 0, 69, 77, 77, 78, 78, 86, 95, 95, 111, 111, 131, 131, 132, 134, 138, 149, 169, 169, 183, 183, 184, 184, 191, 198, 202, 217, 217, 233, 233, 252, 252, 296, 296, 323, 323, 327, 327, 338, 338, 347, 347, 376, 376, 393, 394, 394, 397, 419, 430, 458, 468], "ζ = 1/4*": [21, 21, 32, 60, 60, 77, 79, 91, 91, 97, 97, 113, 113, 126, 128, 128, 133, 137, 155, 172, 172, 182, 182, 182, 188, 188, 204, 204, 214, 214, 233, 233, 243, 243, 301, 301, 317, 317, 333, 333, 338, 339, 345, 345, 379, 379, 392, 392, 394, 396, 421, 428, 462, 469], "ζ = 1/2": [41, 41, 41, 41, 58, 58, 98, 98, 98, 98, 103, 103, 120, 120, 120, 120, 135, 135, 168, 168, 178, 178, 178, 178, 201, 201, 201, 201, 206, 206, 235, 235, 235, 235, 310, 310, 310, 310, 338, 338, 340, 340, 340, 340, 386, 386, 386, 386, 395, 395, 425, 425, 468, 468]}}, "density_of_states": {"bin_width_cm-1": 25, "percent_of_modes": [1, 3, 7, 11, 6, 6, 6, 7, 7, 6, 2, 3, 5, 8, 6, 5, 5, 4, 2], "percent_imaginary": 0.1}, "mean_frequency_cm-1": null, "zero_point_energy_meV_per_atom": null, "vibrational_entropy_J_per_K_mol_atoms": null, "isochoric_heat_capacity_J_per_K_mol_atoms": null}, "ground_state": {"method": "r²SCAN+U", "program": "our DFT code", "energy_above_hull_meV_per_atom": 77, "magnetic_order": "ferromagnetic", "kind_of_order_is_decided_in_this_method": false}, "notes_on_the_results": {"notes": ["There are imaginary modes at 1 of the 4 wavevectors that were calculated. The lowest calculated mode is 41i cm⁻¹ at M. It has 55% of its kinetic energy on F, 19% on Zn, 13% on V and 13% on Sn. F moves furthest. So the crystal would distort at 0 K, unless zero-point motion prevents it. Heat can make such a structure stable, which harmonic phonons can't show.", "The optical frequencies at Γ are without the shift of the longitudinal modes, which takes none above the highest.", "The sums over the modes don't count as values, since they need every mode to be real. With every imaginary mode, which is 0.1% of all, taken as a real one of the same size, the sums over the zone give a mean frequency of 224 cm⁻¹, a zero-point energy of 41.7 meV per atom, and at 298 K an entropy of 29.4 and a heat capacity of 22.2 J/(K·mol of atoms).", "The forces are those of its calculated ferromagnetic order at 0 K.", "The remaining notes are on the crystal's structure and ground state.", "The magnetic order is undecided, since the lowest states are too close to rank with confidence.", "The gap depends on the order: in r²SCAN+U and on the same k-points, another state, with opposed spins and no net moment, has a gap that is 0.11 eV wider."]}, "run_times": {"this_property": ["Our DFT code, r²SCAN+U single point, 48 runs (spin-polarised): from 11 s (18 atoms, 144 k-points) to 92 s (36 atoms, 72 k-points) on 16 vCPUs, summing to 51 min.", "Our DFT code, PBEsol+U single point, 2 runs (18 atoms, spin-polarised): 13 s (48 k-points) and 24 s (196 k-points) on 4 vCPUs (AMD EPYC).", "Our DFT code, PBEsol+U relaxation (18 atoms, 48 k-points, spin-polarised, 6 steps): 27 s on 4 vCPUs (AMD EPYC).", "Our DFT code, PBEsol+U single point with band energies, 3 runs (18 atoms, 196 k-points, spin-polarised): from 11 s (bands at 15 k-points) to 15 s (bands at 21 k-points) on 16 vCPUs (AMD EPYC), summing to 40 s.", "Our DFT code, PBEsol+U DFPT permittivity and Born charges with their ground state (18 atoms, 75 k-points, further k-points of its own for the field's response, spin-polarised): 40 s on 16 vCPUs (AMD EPYC).", "phonopy, phonon spectrum and thermal properties from given force constants (18 atoms): 6 s on 4 vCPUs (AMD EPYC).", "phonopy, phonon density of states from given force constants (18 atoms): 4 s on 4 vCPUs (AMD EPYC).", "phonopy, phonon dispersion from given force constants (18 atoms): 2 s on 4 vCPUs (AMD EPYC).", "Together these used 14 vCPU-hours."]}}